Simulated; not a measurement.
{"material": "amorphous SiO₂/largely crystalline HfO₂ with an oxide layer of 50% Al and 50% Ta, at 10.9×10¹⁴ cations/cm²", "family": "thinner and thicker dipole layers between amorphous silica and largely crystalline hafnia", "design": {"dopant": "Ta", "codopant": "Al", "share": 50, "cations": 12}, "added_cations_1e14_per_cm2": {"Al": 5.44, "Ta": 5.44}, "method": "Learned potentials made this structure. NEP89 quenched the two films, and PET-MAD relaxed them, and then, with every mass set to 25 u, melted the middle of the stack at 5000 K, held it at 3200 K for 4.5 ps, cooled it to 1400 K in 9 ps and then to 100 K, and relaxed it. r²SCAN at 500 eV (PAW, Γ point, dipole correction) then relaxed it for up to 12 steps, towards 0.12 eV/Å. Atoms tagged 0 stayed where the potentials put them, and those tagged 2 moved as one body. The undoped stacks' and crystalline oxides' values were calculated beforehand in the DFT code, with the same PAW files. A threshold shift is the vacuum step of a blank, which is the same stack with a layer of HfO₂, less this stack's. The blank's layer has as many cations as this one. What HSE06 adds to the blank is taken from a blank with eight. No cell was tested for whether bonds still join the silica to the hafnia.", "check_against_measurements": "At this dose the method failed its check. With La, Al and Y, mean shifts from the blank were 0.37 V off, where predicting no shift gives 0.29, though the three came out in the measured order. From the stack with no layer, which wasn't the check's zero, they were 0.20 V off. The measured values were interpolated or scaled from other doses, and the other elements and quantities are unchecked at this one. Measured with Al alone, in other stacks: +40 mV for each 10¹⁴/cm² (Suarez-Segovia et al., IEEE Electron Device Letters), and +0.12 V for 0.56 nm of its oxide (Zheng et al., IEEE Transactions on Electron Devices, 2022). Measured with Ta alone, in other stacks: about +0.1 V from a cap of unknown dose (Sato et al., VLSI Symposium 2008).", "limits": "There is no silicon channel, gate metal or fixed charge, and the layer was put at the interface by hand. The potentials have no explicit long-range electrostatics. PET-MAD's energies favour large dipoles more than r²SCAN's do, so it probably exaggerates differences between layers. The slab's free faces can set its gap. The melt's height is fixed by an assumed volume for each oxide, which the added thickness mostly repeats.", "note": "This is one small glass. Its step scatters from glass to glass by 0.6 to 1.2 V, depending on the layer, so only the mean of many is a prediction. A state's shares are as the DFT code divides it among the atoms, and another division would give other shares.", "zero_of_the_shifts": "The blank only adds HfO₂ to HfO₂, which should shift nothing, yet its vacuum step lies 0.41 ± 0.05 V from that of the stack with no layer, for an unknown cause. So the zero of these shifts is unsure by about that much, and those from the blank were mostly more negative than the measured ones.", "threshold_shift_of_all_cells_V": {"mean": 0.024, "standard_error": 0.073, "cells": 128, "mean_from_the_stack_with_no_layer": 0.434}, "r2SCAN": {"vacuum_step_hafnia_less_silica_eV": -0.581, "slab_gap_eV": 3.831, "highest_filled_state_shares": {"Si": 0.01, "O": 0.95, "Hf": 0.03, "Ta": 0.01, "Al": 0.01}, "lowest_empty_state_shares": {"Si": 0.0, "O": 0.34, "Hf": 0.07, "Ta": 0.59, "Al": 0.0}, "threshold_shift_V": -0.158, "largest_force_left_eV_per_angstrom": 0.113, "dopants": {"Al": {"effective_coordination_number": 4.16, "oxygen_bond_angstrom": 1.792, "share_of_its_oxygens_on_Si": 0.36, "share_of_its_oxygens_on_Hf": 0.59}, "Ta": {"effective_coordination_number": 5.57, "oxygen_bond_angstrom": 1.967, "share_of_its_oxygens_on_Si": 0.21, "share_of_its_oxygens_on_Hf": 0.66}}, "Si_O_Si_bridges": 40, "oxygens_on_one_Si": 16, "O_O_bonds": 0}, "structure_from_the_learned_potentials": {"cell_angstrom": [10.5, 10.5, 31.0], "elements": "Si O O Si Si Si Si O O Si Si O Si O O O O O O Si O O Si O O O O Si O Si O Si O O O O O O Si O O O Si O Si O Si Si O Si O Si Si O O Si O O O O O O O Si O Si O O O O O O O O O O Hf O O O O O O Hf Hf O Hf Hf Hf Hf O Hf O O Hf Hf Hf O O O O O O Hf Hf O O O O O O O Hf O O Hf O O O O O Hf O Hf O O O O O O O Hf O Hf O Hf Hf O O O Hf O Hf Hf O O O O O O O O Ta O O O Al Ta Ta O O Ta Al Ta O O Al O Al O O O Ta Al Al O O O O O", "tags": "111001111100101010001101100110101000101010111000011100101001101101110101111211211211111112111211211121221121112122111221211122121221121121112211111111111111111111111111111111111111", "positions_angstrom": [[9.262, 9.923, 13.775], [4.707, 5.225, 9.928], [3.64, 3.327, 15.688], [3.596, 3.694, 6.462], [5.059, 10.08, 8.282], [9.851, 7.236, 12.434], [2.095, 5.996, 12.367], [4.351, 7.701, 10.534], [10.378, 7.535, 16.396], [3.207, 8.543, 13.614], [6.963, 6.134, 8.05], [6.933, 4.547, 8.34], [9.569, 9.64, 10.905], [4.485, 0.013, 5.072], [7.016, 1.583, 11.964], [4.47, 0.942, 7.586], [7.989, 9.544, 10.923], [0.477, 1.61, 7.729], [4.698, 9.013, 7.134], [1.615, 8.083, 6.921], [8.148, 8.568, 16.24], [10.299, 5.836, 9.181], [4.222, 6.594, 6.415], [7.471, 3.897, 13.242], [0.192, 4.08, 11.208], [10.227, 4.294, 7.072], [6.672, 10.283, 8.449], [4.245, 9.222, 11.085], [5.476, 9.651, 11.966], [5.058, 1.201, 6.069], [7.589, 10.037, 13.767], [3.952, 9.093, 5.671], [10.125, 10.444, 9.615], [4.401, 7.62, 5.134], [2.312, 8.982, 5.712], [0.42, 6.954, 6.849], [3.126, 1.085, 17.913], [8.428, 6.353, 7.347], [4.447, 3.687, 9.556], [5.656, 6.439, 7.158], [9.935, 10.366, 12.364], [4.059, 3.789, 8.01], [3.08, 3.099, 12.243], [3.414, 3.124, 10.664], [7.23, 3.256, 9.274], [4.502, 2.638, 5.618], [7.608, 0.792, 7.55], [0.862, 3.185, 7.546], [8.03, 2.126, 8.421], [5.439, 6.54, 10.438], [1.681, 5.444, 19.752], [0.848, 4.912, 10.017], [9.959, 5.845, 7.588], [2.048, 3.235, 6.446], [5.903, 6.175, 11.938], [10.395, 0.1, 7.983], [6.704, 6.906, 9.464], [1.39, 3.783, 8.973], [3.802, 5.15, 5.814], [4.545, 8.949, 14.458], [4.22, 10.023, 9.667], [8.996, 0.065, 7.121], [4.394, 2.872, 13.13], [4.845, 3.399, 14.589], [0.916, 9.347, 7.722], [7.969, 2.829, 12.113], [5.752, 2.738, 9.68], [8.044, 3.568, 10.646], [6.688, 1.162, 6.234], [1.943, 5.916, 10.73], [2.917, 7.122, 7.33], [0.624, 6.404, 12.946], [4.566, 9.882, 19.693], [9.616, 2.589, 20.978], [3.996, 7.254, 19.496], [6.91, 0.235, 25.928], [7.508, 3.635, 15.46], [9.501, 8.481, 19.142], [8.839, 6.011, 24.288], [9.446, 3.577, 16.374], [0.651, 9.741, 17.35], [10.104, 3.971, 23.547], [4.449, 4.921, 18.316], [10.36, 6.561, 19.557], [9.866, 1.531, 16.521], [9.028, 0.212, 17.971], [0.21, 0.188, 19.411], [8.276, 3.965, 20.566], [0.309, 2.392, 22.588], [5.437, 5.811, 24.798], [9.415, 5.576, 21.184], [5.804, 2.179, 22.962], [7.057, 4.719, 17.082], [3.75, 9.403, 24.756], [5.481, 6.783, 21.185], [0.03, 5.933, 22.889], [7.776, 7.589, 23.582], [4.167, 2.188, 21.631], [7.869, 3.062, 18.823], [9.822, 10.135, 21.16], [6.822, 4.813, 25.772], [1.413, 1.497, 20.707], [0.542, 7.512, 24.052], [5.67, 9.854, 24.738], [5.062, 3.732, 19.902], [6.632, 8.333, 21.949], [7.583, 2.678, 23.838], [6.575, 7.86, 19.455], [7.355, 0.203, 19.956], [6.312, 6.09, 22.958], [2.161, 2.474, 23.673], [1.318, 3.912, 21.633], [2.914, 0.546, 23.5], [6.235, 7.882, 24.908], [7.836, 1.767, 16.43], [1.088, 3.403, 19.698], [6.52, 5.366, 19.862], [6.555, 0.267, 23.121], [4.795, 4.098, 23.775], [3.16, 10.282, 21.693], [3.683, 6.543, 25.3], [3.099, 4.104, 22.677], [2.033, 9.952, 19.54], [2.663, 8.376, 20.613], [8.718, 9.269, 24.199], [10.062, 0.803, 23.643], [9.976, 4.475, 19.048], [9.074, 2.398, 25.877], [6.597, 3.225, 21.339], [2.01, 5.637, 23.265], [4.63, 1.289, 24.324], [6.346, 9.105, 15.257], [2.006, 8.744, 14.726], [8.352, 0.927, 24.758], [3.104, 2.987, 19.534], [10.319, 9.286, 22.985], [8.476, 4.054, 24.973], [9.123, 7.834, 22.09], [3.743, 7.642, 22.263], [0.496, 1.926, 18.288], [2.633, 7.67, 24.056], [1.628, 9.601, 23.804], [7.988, 9.013, 20.578], [7.049, 1.206, 18.281], [8.526, 6.365, 12.281], [4.24, 5.032, 21.253], [1.816, 4.176, 17.64], [3.458, 8.898, 17.247], [6.043, 10.073, 17.202], [5.953, 2.4, 15.143], [2.485, 4.507, 12.84], [3.153, 6.985, 13.092], [2.81, 5.814, 18.219], [9.82, 0.131, 15.06], [0.976, 7.569, 21.288], [1.253, 1.91, 15.726], [6.975, 10.391, 12.032], [3.431, 0.997, 19.968], [5.054, 8.748, 18.205], [1.895, 2.035, 12.471], [5.818, 7.35, 17.112], [1.734, 8.292, 16.564], [8.754, 4.441, 17.764], [2.472, 2.518, 16.912], [9.516, 8.225, 13.806], [6.832, 7.486, 14.295], [0.376, 2.736, 12.216], [9.357, 2.377, 12.824], [8.959, 7.243, 15.344], [5.64, 4.856, 14.574], [1.541, 7.489, 18.564], [2.586, 6.522, 16.486], [7.006, 5.855, 13.395], [6.8, 6.242, 18.19], [9.468, 8.976, 17.372], [8.423, 5.638, 14.911], [10.211, 8.149, 11.152], [8.619, 6.227, 18.262], [3.011, 9.338, 12.176], [5.288, 1.841, 19.142]]}, "structure_after_r2SCAN": {"cell_angstrom": [10.5, 10.5, 31.0], "elements": "Si O O Si Si Si Si O O Si Si O Si O O O O O O Si O O Si O O O O Si O Si O Si O O O O O O Si O O O Si O Si O Si Si O Si O Si Si O O Si O O O O O O O Si O Si O O O O O O O O O O Hf O O O O O O Hf Hf O Hf Hf Hf Hf O Hf O O Hf Hf Hf O O O O O O Hf Hf O O O O O O O Hf O O Hf O O O O O Hf O Hf O O O O O O O Hf O Hf O Hf Hf O O O Hf O Hf Hf O O O O O O O O Ta O O O Al Ta Ta O O Ta Al Ta O O Al O Al O O O Ta Al Al O O O O O", "tags": "111001111100101010001101100110101000101010111000011100101001101101110101111211211211111112111211211121221121112122111221211122121221121121112211111111111111111111111111111111111111", "positions_angstrom": [[9.407, 9.888, 13.727], [4.743, 5.187, 9.96], [3.874, 3.229, 15.703], [3.596, 3.694, 6.462], [5.059, 10.08, 8.282], [9.936, 7.203, 12.384], [2.181, 6.007, 12.335], [4.356, 7.67, 10.504], [10.536, 7.52, 16.338], [3.334, 8.567, 13.587], [6.963, 6.134, 8.05], [6.933, 4.547, 8.34], [9.694, 9.624, 10.89], [4.485, 0.013, 5.072], [6.972, 1.584, 11.94], [4.47, 0.942, 7.586], [8.116, 9.585, 10.912], [0.477, 1.61, 7.729], [4.698, 9.013, 7.134], [1.615, 8.083, 6.921], [8.312, 8.566, 16.166], [10.307, 5.834, 9.18], [4.222, 6.594, 6.415], [7.622, 3.896, 13.195], [0.224, 4.09, 11.217], [10.227, 4.294, 7.072], [6.672, 10.283, 8.449], [4.324, 9.194, 11.063], [5.626, 9.52, 11.887], [5.058, 1.201, 6.069], [7.738, 10.04, 13.706], [3.952, 9.093, 5.671], [10.208, 10.466, 9.614], [4.401, 7.62, 5.134], [2.312, 8.982, 5.712], [0.42, 6.954, 6.849], [3.321, 0.977, 17.858], [8.428, 6.353, 7.347], [4.454, 3.664, 9.551], [5.656, 6.439, 7.158], [10.127, 10.31, 12.337], [4.059, 3.789, 8.01], [3.123, 3.095, 12.238], [3.422, 3.09, 10.65], [7.219, 3.25, 9.255], [4.502, 2.638, 5.618], [7.608, 0.792, 7.55], [0.862, 3.185, 7.546], [8.03, 2.126, 8.421], [5.462, 6.521, 10.438], [1.891, 5.402, 19.679], [0.868, 4.92, 10.012], [9.959, 5.845, 7.588], [2.048, 3.235, 6.446], [5.968, 6.178, 11.927], [10.395, 0.1, 7.983], [6.715, 6.908, 9.46], [1.39, 3.783, 8.973], [3.802, 5.15, 5.814], [4.683, 8.97, 14.41], [4.243, 10.022, 9.671], [8.996, 0.065, 7.121], [4.439, 2.81, 13.108], [4.998, 3.334, 14.528], [0.916, 9.347, 7.722], [7.983, 2.792, 12.056], [5.752, 2.705, 9.647], [8.047, 3.562, 10.613], [6.688, 1.162, 6.234], [1.982, 5.915, 10.703], [2.917, 7.122, 7.33], [0.706, 6.384, 12.921], [4.805, 9.834, 19.615], [9.879, 2.51, 20.854], [4.192, 7.201, 19.396], [7.171, 0.1, 25.816], [7.694, 3.581, 15.375], [9.672, 8.423, 19.059], [9.101, 5.876, 24.176], [9.636, 3.528, 16.271], [0.832, 9.71, 17.306], [10.365, 3.836, 23.435], [4.663, 4.898, 18.214], [10.54, 6.509, 19.47], [10.076, 1.49, 16.445], [9.23, 0.189, 17.906], [0.427, 0.133, 19.337], [8.51, 3.863, 20.476], [0.569, 2.258, 22.478], [5.698, 5.676, 24.686], [9.66, 5.467, 21.098], [6.062, 2.054, 22.842], [7.236, 4.64, 17.005], [4.011, 9.268, 24.644], [5.702, 6.692, 21.108], [0.299, 5.788, 22.796], [8.037, 7.454, 23.47], [4.396, 2.086, 21.51], [8.102, 2.997, 18.723], [10.037, 10.067, 21.074], [7.083, 4.678, 25.66], [1.667, 1.421, 20.606], [0.803, 7.377, 23.94], [5.931, 9.719, 24.626], [5.282, 3.674, 19.768], [6.837, 8.231, 21.883], [7.845, 2.543, 23.726], [6.764, 7.793, 19.38], [7.553, 0.144, 19.869], [6.559, 5.956, 22.836], [2.423, 2.34, 23.561], [1.566, 3.811, 21.546], [3.175, 0.411, 23.388], [6.496, 7.747, 24.796], [8.026, 1.709, 16.337], [1.299, 3.365, 19.615], [6.738, 5.293, 19.764], [6.816, 0.132, 23.009], [5.057, 3.963, 23.663], [3.389, 10.169, 21.585], [3.944, 6.408, 25.188], [3.361, 3.968, 22.578], [2.232, 9.858, 19.463], [2.867, 8.297, 20.53], [8.979, 9.134, 24.087], [10.323, 0.668, 23.531], [10.19, 4.433, 18.938], [9.335, 2.264, 25.765], [6.824, 3.125, 21.223], [2.271, 5.502, 23.154], [4.891, 1.154, 24.212], [6.498, 9.116, 15.195], [2.141, 8.773, 14.698], [8.613, 0.792, 24.647], [3.311, 2.926, 19.387], [10.576, 9.151, 22.867], [8.737, 3.919, 24.861], [9.328, 7.741, 21.954], [3.977, 7.527, 22.154], [0.729, 1.884, 18.201], [2.894, 7.535, 23.944], [1.889, 9.466, 23.692], [8.169, 8.959, 20.511], [7.252, 1.142, 18.185], [8.607, 6.346, 12.22], [4.468, 4.926, 21.148], [2.012, 4.138, 17.561], [3.645, 8.828, 17.19], [6.214, 10.03, 17.132], [6.158, 2.344, 14.988], [2.624, 4.538, 12.81], [3.229, 7.02, 13.045], [3.002, 5.759, 18.123], [9.987, 0.077, 15.012], [1.182, 7.516, 21.219], [1.458, 1.87, 15.668], [7.056, 10.387, 11.998], [3.649, 0.918, 19.862], [5.249, 8.672, 18.141], [1.916, 2.06, 12.485], [6.012, 7.294, 17.032], [1.908, 8.259, 16.516], [8.951, 4.386, 17.67], [2.661, 2.446, 16.891], [9.616, 8.192, 13.753], [6.933, 7.472, 14.258], [0.391, 2.677, 12.123], [9.376, 2.25, 12.689], [9.112, 7.212, 15.307], [5.746, 4.812, 14.501], [1.714, 7.428, 18.489], [2.722, 6.477, 16.397], [7.098, 5.848, 13.364], [6.981, 6.168, 18.092], [9.645, 8.95, 17.296], [8.546, 5.627, 14.858], [10.298, 8.112, 11.096], [8.798, 6.165, 18.164], [3.13, 9.39, 12.174], [5.504, 1.789, 19.021]]}, "run_times": ["melt and quench of 2 cells with the learned potential PET-MAD, 64 runs (180 atoms): 3,320 to 6,117 s each on 4 vCPUs (AMD EPYC, Intel Xeon).", "r²SCAN relaxation, 128 runs (180 atoms): 128 to 906 s each on 16 vCPUs (AMD EPYC, Intel Xeon).", "HSE06 single point, 4 runs (180 atoms): 454 to 671 s each on 16 vCPUs (AMD EPYC)."]}